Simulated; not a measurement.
{"formula": "Pd8Al21", "space_group": "I4_1/a", "property": "electric field gradients and quadrupole couplings", "method": {"name": "r²SCAN", "program": "dft", "known_error": "In our tests on 74 crystals, 83 quadrupole couplings of various elements lay typically 10% from the measured ones, and within 25% four times in five, though small ones can be far off."}, "notes": ["The gradients are for atoms at rest. Vzz is the tensor's principal value of largest size. A coupling is the size of eQVzz/h, for the isotope's tabulated quadrupole moment Q (Stone, IAEA, INDC(NDS)-0833, 2021). A site's number counts its element's sites in the structure's order."], "caution": "Some of these results are doubtful; see the notes after them.", "values": {"sites": {"Pd1": {"Vzz_1e21_V_per_m2": null}, "Pd2": {"Vzz_1e21_V_per_m2": null}, "Al1": {"Vzz_1e21_V_per_m2": -0.15, "asymmetry": 0.0, "Vzz_axis": "along c", "isotope": "27Al", "quadrupole_coupling_size_MHz": 0.528, "highest_NQR_line_MHz": 0.158}, "Al2": {"Vzz_1e21_V_per_m2": -0.64, "asymmetry": 0.48, "Vzz_axis": "at 32° to its shortest bond (to Pd)", "isotope": "27Al", "quadrupole_coupling_size_MHz": 2.26, "highest_NQR_line_MHz": 0.651}, "Al3": {"Vzz_1e21_V_per_m2": 1.47, "asymmetry": 0.56, "Vzz_axis": "towards a neighbouring Al", "isotope": "27Al", "quadrupole_coupling_size_MHz": 5.21, "highest_NQR_line_MHz": 1.48}, "Al4": {"Vzz_1e21_V_per_m2": -1.98, "asymmetry": 0.24, "Vzz_axis": "at right angles to c", "isotope": "27Al", "quadrupole_coupling_size_MHz": 7.02, "highest_NQR_line_MHz": 2.08}, "Al5": {"Vzz_1e21_V_per_m2": -0.84, "asymmetry": 0.57, "Vzz_axis": "at 33° to its shortest bond (to Pd)", "isotope": "27Al", "quadrupole_coupling_size_MHz": 2.99, "highest_NQR_line_MHz": 0.849}, "Al6": {"Vzz_1e21_V_per_m2": 0.51, "asymmetry": 0.99, "isotope": "27Al", "quadrupole_coupling_size_MHz": 1.79, "highest_NQR_line_MHz": 0.475}}}, "structure": {"origin_choice": 2, "cell": {"a": 12.979, "c": 10.683}, "sites": [["Pd", "16f", 0.0933, 0.1195, 0.9694], ["Pd", "16f", 0.0999, 0.4635, 0.6688], ["Al", "4a", 0, 0.25, 0.125], ["Al", "16f", 0.0089, 0.4679, 0.145], ["Al", "16f", 0.054, 0.1608, 0.7249], ["Al", "16f", 0.0712, 0.1565, 0.3524], ["Al", "16f", 0.0865, 0.498, 0.4266], ["Al", "16f", 0.2104, 0.0319, 0.1492]], "relaxed_in": "r²SCAN", "starting_structure": "a calculated one from the Materials Project"}, "ground_state": {"method": "r²SCAN", "program": "dft", "energy_above_hull_meV_per_atom": 0, "magnetic_order": "none"}, "notes_on_the_results": {"notes": ["In 10²¹ V/m², Vzz comes out as +2.28 (asymmetry 0.56) at Pd1 and +3.92 (asymmetry 0.51) at Pd2. That isn't given as a value, since it's what is left of large parts that cancel, on which our codes have disagreed.", "At Al2, a coarser mesh of k-points changes the gradient by 5%.", "By Löwdin's projections, Al3's p orbital along the axis of Vzz holds 0.69 electrons, and the two across it 0.78 each on average; Al4's p orbital along the axis of Vzz holds 0.74 electrons, and the two across it 0.64 each on average; Al5's p orbital along the axis of Vzz holds 0.76 electrons, and the two across it 0.72 each on average. These counts move charge from anions to cations, so they compare only between sites with like neighbours, and to about 0.03 electron. So small an imbalance says little about the gradient.", "Where the asymmetry is near 1, Vzz's sign and axis say little."]}, "run_times": {"this_property": ["r²SCAN single point with electric field gradients, 2 runs (58 atoms): 25 s (108 k-points) and 39 s (4×4×4 k-mesh) on 16 vCPUs.", "r²SCAN single point (58 atoms, 96 k-points): 42 s on 16 vCPUs (AMD EPYC).", "Together these used 28 vCPU-minutes."]}}